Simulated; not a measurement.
{"formula": "Mn3Co", "space_group": "Immm", "property": "magnetic ground state among collinear orders", "method": {"name": "r²SCAN", "program": "dft", "known_error": "On metals of V to Ni other than oxides and halides in our tests, it told rightly whether a magnet has a net moment or is an antiferromagnet in 82 of 96, made strong magnets' net moments 14% too large on average, and gave moments to 13 of 22 that have no magnetic order. Its competing phases and elements may have used any of our builds. Put on one zero, their energies agreed within 0.13 meV per atom in nine of ten, but about one magnetic run in fifty ended in another state."}, "notes": ["The moments are spins alone, and a site's is that within a sphere whose radius is about 0.4 of its atom's shortest bond.", "A label such as Mn1 counts that element's sites, in the structure's order.", "r²SCAN puts the magnetic metals Cr, Fe and Co too low in energy beside many of their compounds, so one that has been made can seem unstable, most of all where that element is among its competing phases.", "Plain r²SCAN's moments in the antiferromagnetic metals that we tested were about right where the measured ones are large, but 1 to 2 μB too high where those are about 2 μB or less. Plain r²SCAN also gives moments, small or large, to many metals that have no magnetic order.", "r²SCAN's large moments on Mn made several metals' volumes over 5% too large in our tests."], "caution": "Some of these results are doubtful; see the notes after them.", "values": {"magnetic_order": "antiferromagnetic", "kind_of_order_is_decided_in_this_method": true, "net_moment_μB_per_formula_unit": 0.0, "site_moments_μB": {"Mn1": [3.46, -3.46], "Mn2": [3.49, -3.49], "Co": [1.64, -1.64]}, "list_of_orders": [{"order": "the ground state's order (spins opposed in none of the Co–Mn2 pairs at 2.53 Å, all of the Mn1–Mn2 pairs at 2.57 Å and none of the Co–Mn1 pairs at 2.58 Å)", "energy_meV_per_magnetic_atom": -277}, {"order": "spins opposed in half of the Co–Mn2 pairs at 2.53 Å, half of the Mn1–Mn2 pairs at 2.57 Å and none of the Co–Mn1 pairs at 2.58 Å", "energy_meV_per_magnetic_atom": -157}, {"order": "spins opposed in none of the Co–Mn2 pairs at 2.53 Å, all of the Mn1–Mn2 pairs at 2.57 Å and all of the Co–Mn1 pairs at 2.58 Å", "energy_meV_per_magnetic_atom": -109}, {"order": "spins opposed in all of the Co–Mn2 pairs at 2.53 Å, all of the Mn1–Mn2 pairs at 2.57 Å and none of the Co–Mn1 pairs at 2.58 Å (1.3 μB on Co)", "energy_meV_per_magnetic_atom": -48}, {"order": "parallel spins", "energy_meV_per_magnetic_atom": 0}]}, "structure": {"cell": {"a": 3.097, "b": 4.117, "c": 8.113}, "sites": [["Mn", "2a", 0, 0, 0], ["Mn", "4j", 0.5, 0, 0.2535], ["Co", "2c", 0.5, 0.5, 0]], "relaxed_in": "r²SCAN", "starting_structure": "a calculated one from the Open Quantum Materials Database"}, "ground_state": {"method": "r²SCAN", "program": "dft", "energy_above_hull_meV_per_atom": 46}, "notes_on_the_results": {"notes": ["By their coarse meshes of k-points, the list's energies can be several meV off.", "The crystal's relaxation began in space group Fm-3m with 4 atoms in the primitive cell, and didn't keep that symmetry.", "Spins are parallel out to 2.53 Å, and opposed in all of the Mn1–Mn2 pairs at 2.57 Å and in none of the Co–Mn1 pairs at 2.58 Å.", "This is the lowest state found from 33 collinear starts. The list's distances and energies, per Mn or Co atom, are from rougher runs with fewer k-points, on one structure close to the final one. With the two compared states relaxed and with the full k-points, this state lies 215 meV per Mn or Co atom below parallel spins. The comparison of the orders leaves out another run of the search, which is ferrimagnetic, with a net 5.4 μB per formula unit, and lies 30 meV per Mn or Co atom above this state, though it may have another k-mesh. The list leaves out further states, from −47 up."]}}